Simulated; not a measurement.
{"formula": "Sc2ZrCu", "space_group": "P4/mmm", "property": "surface energy and work function", "of": {"face": "(1 1 0)", "termination": "Sc2ZrCu, with Sc2ZrCu at 2.26 Å beneath it as cut"}, "method": {"name": "r²SCAN on a slab", "program": "dft", "known_error": "In our r²SCAN tests, work functions were 0.2 eV too low on average and up to 0.7 (37 faces of 16 crystals), and five elements' mean surface energies within 21% of measurement; compounds' are untested."}, "notes": ["The surface stress is rough: in our test on one face of a metal, it went from 0.8 to 1.9 N/m with the mesh and the thickness.", "The slab is bare and stoichiometric. A learned potential (PET-OMat) chose its cut and starting positions, from which r²SCAN relaxed it. A reconstruction may have been missed, and no other thickness was tried."], "values": {"surface_energy_J_per_m2": 1.35, "work_function_eV": 3.3, "tensile_surface_stress_averaged_over_directions_N_per_m": 1.2, "outer_atoms_move_out_from_slab_middle_A": {"Zr": -0.21, "Cu": -0.23, "Sc": -0.04}}, "structure": {"cell": {"a": 3.19, "c": 8.022}, "sites": [["Sc", "2g", 0, 0, 0.2914], ["Zr", "1c", 0.5, 0.5, 0], ["Cu", "1d", 0.5, 0.5, 0.5]], "relaxed_in": "r²SCAN", "starting_structure": "a calculated one from the Alexandria database", "slab": {"atoms": 28, "thickness_A": 15.8, "surface_cell": {"a": 4.51, "b": 8.02, "gamma": 90.0}}}, "ground_state": {"method": "r²SCAN", "program": "dft", "energy_above_hull_meV_per_atom": 52, "magnetic_order": "none"}, "notes_on_the_results": {"notes": ["The cut breaks 11.1 Sc–Cu (2.81 Å), 11.1 Sc–Sc (3.19 Å), 11.1 Sc–Zr (3.25 Å), 5.5 Cu–Cu (3.19 Å) and 5.5 Zr–Zr (3.19 Å) bonds per nm², for the two new faces together."]}, "run_times": {"this_property": ["The learned potential PET-OMat, first guess at the structure, which DFT may not use (4 atoms): 8 s on 4 vCPUs (AMD EPYC).", "The learned potential PET-OMat, screening and relaxations of candidate slabs, 3 runs (at most 112 atoms): from 28 s (1 face) to 2.4 min (14 faces) on 16 vCPUs (AMD EPYC), summing to 3.5 min.", "r²SCAN relaxation in a fixed cell, 3 runs (cell with vacuum, 5 steps): from 30 s (28 atoms, 40 k-points) to 1.7 min (40 atoms, 36 k-points) on 16 vCPUs, summing to 2.7 min.", "r²SCAN relaxation in a fixed cell (8 atoms, 144 k-points, cell with vacuum, 4 steps): 56 s on 4 vCPUs (Intel Xeon).", "r²SCAN single point, 3 runs (cell with vacuum): from 23 s (28 atoms, 84 k-points) to 49 s (40 atoms, 68 k-points) on 16 vCPUs (AMD EPYC), summing to 1.7 min.", "r²SCAN single point, 5 runs: from 18 s (4 atoms, 2,601 k-points) to 57 s (8 atoms, 289 k-points, cell with vacuum) on 4 vCPUs (Intel Xeon), summing to 3.8 min.", "Together these used 2.4 vCPU-hours.", "These runs were for 4 cuts of its faces together."]}}